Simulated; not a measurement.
{"formula": "ScZr2Fe", "space_group": "Imm2", "property": "orbital make-up of the electronic states", "method": {"name": "r²SCAN, with Löwdin's projections of the states", "program": "our DFT code", "known_error": "In our tests on 61 crystals, our DFT code and VASP agreed within 0.05 eV on a centre and 1 point on a share nine times in ten, but another choice of orbitals often changes a share by 10 to 60% of itself, and typically moves a centre by 0.1 eV, or by 0.3 for an early metal's d and 0.7 for a metal's p."}, "notes": ["Our DFT code projects the states on free atoms' orbitals, made orthogonal by Löwdin's method, and our own script averages over energy, so counts and shares are approximate.", "A shell's centre is the mean energy of the middle 80% of its filled states, over all its element's atoms, and its marks are the means around their 10% and 90% points. Its count includes its share of the bonds, so a formally empty shell has one too.", "Energies are from the Fermi level, and states are counted down to −12 eV, or −17 for Sc 3d and Zr 4d. A shell may have gaps between its marks, so its centre is a mean and needn't be a level. Weight in a distant band can pull a mark far out, and the centre too.", "Densities of states are of both spins, and are converged to about 5%, except beside narrow peaks and in dips. Those at the Fermi level are averaged over about 0.1 eV, so beside a steep edge they take in its tail.", "The rest of the states lies in shells that aren't named, such as most elements' outer s, or in no orbital, as between the atoms. Most metals' empty p shells aren't projected on, so their neighbours' counts and shares take in part of that weight.", "The d shell of Sc is wide enough to take in part of the neighbours' states, so its weight in the filled states and at the Fermi level can be too high.", "The remaining notes are on the crystal's structure and ground state.", "r²SCAN puts the magnetic metals Cr, Fe and Co too low in energy beside many of their compounds, so one that has been made can seem unstable, most of all where that element is among its competing phases.", "r²SCAN can give a metal moments that are too large, or that the real one lacks, and can choose the wrong order."], "values": {"filled_shells": {"Sc 3d": {"electrons_per_atom": 1.9, "centre_eV": -1.43, "lower_mark_eV": -2.9, "upper_mark_eV": -0.3}, "Zr 4d": {"electrons_per_atom": 3.2, "centre_eV": -1.65, "lower_mark_eV": -3.1, "upper_mark_eV": -0.5}, "Fe 3d": {"electrons_per_atom": 6.9, "centre_eV": -1.75, "lower_mark_eV": -2.8, "upper_mark_eV": -0.7}}, "states_at_the_fermi_level_per_eV_per_atom": 0.68, "mean_states_per_eV_per_atom_in_ranges_from_the_fermi_level": {"−1.5 to 0 eV": 1.22, "−0.3 to 0 eV": 0.63, "0 to 0.3 eV": 0.77, "0 to 1.5 eV": 1.03}, "shares_at_the_fermi_level_percent": {"Zr 4d": 46, "Sc 3d": 21, "Fe 3d": 16, "the rest": 17}, "states_at_the_fermi_level_per_eV_per_atom_of_its_element": {"Sc 3d": 0.58, "Zr 4d": 0.63, "Fe 3d": 0.44}}, "structure": {"cell": {"a": 3.318, "b": 4.824, "c": 9.915}, "sites": [["Sc", "2a", 0, 0, 0], ["Zr", "2a", 0, 0, 0.4127], ["Zr", "2b", 0, 0.5, 0.2075], ["Fe", "2b", 0, 0.5, 0.7123]], "relaxed_in": "r²SCAN", "starting_structure": "a calculated one from the Alexandria database"}, "ground_state": {"method": "r²SCAN", "program": "our DFT code", "energy_above_hull_meV_per_atom": 119, "magnetic_order": "antiferromagnetic"}, "notes_on_the_results": {"notes": ["Within 1.5 eV of the Fermi level the density of states, per eV and atom and averaged over about 0.1 eV, is highest (1.91) at −1.00 eV. It stays above half of that from −2.93 to −0.38 eV, which reaches beyond those 1.5 eV. Within 1.5 eV of the Fermi level it is lowest (0.61) at −0.15 eV."]}, "run_times": {"this_property": ["Our DFT code, r²SCAN single point with density of states (8 atoms, 352 k-points, 1,960-point k-mesh for the density of states, spin-polarised): 2.2 min on 16 vCPUs (Intel Xeon)."]}}